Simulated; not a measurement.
{"material": "amorphous SiO₂/largely crystalline HfO₂ with an oxide layer of 75% Hg and 25% Ta", "family": "dipole layers between amorphous silica and largely crystalline hafnia", "design": {"dopant": "Hg", "codopant": "Ta", "share": 25}, "added_cations_1e14_per_cm2": {"Hg": 5.44, "Ta": 1.81}, "method": "Learned potentials made this structure. NEP89 quenched the two films, and PET-MAD relaxed them, and then, with every mass set to 25 u, melted the middle of the stack at 5000 K, held it at 3200 K for 4.5 ps, cooled it to 1400 K in 9 ps and then to 100 K, and relaxed it. r²SCAN at 500 eV (PAW, Γ point, dipole correction) then relaxed it for up to 12 steps, towards 0.12 eV/Å. Atoms tagged 0 stayed where the potentials put them, and those tagged 2 moved as one body. The undoped stacks' and crystalline oxides' values were calculated beforehand in the DFT code, with the same PAW files. A threshold shift is the vacuum step of a blank, which is the same stack with a layer of HfO₂, less this stack's.", "check_against_measurements": "This method missed its check: for six elements, differences between mean shifts were 0.32 V off, where 0.25 was allowed and predicting no change gives 0.44. That supports a large change's direction, and not its size. The other quantities are unchecked. No measured shift was compared for Hg.", "limits": "There is no silicon channel, gate metal or fixed charge, and the layer was put at the interface by hand. The potentials have no explicit long-range electrostatics. PET-MAD's energies favour large dipoles more than r²SCAN's do, so it probably exaggerates differences between layers. The slab's free faces can set its gap. The melt's height is fixed by an assumed volume for each oxide, which the added thickness mostly repeats.", "note": "This is one small glass. Its step scatters from glass to glass by 0.6 to 1.2 V, depending on the layer, so only the mean of many is a prediction. A state's shares are as the DFT code divides it among the atoms, and another division would give other shares.", "zero_of_the_shifts": "The blank only adds HfO₂ to HfO₂, which should shift nothing, yet its vacuum step lies 0.26 ± 0.05 V from that of the stack with no layer, for an unknown cause. So the zero of these shifts is unsure by about that much, and those from the blank were mostly more negative than the measured ones.", "r2SCAN": {"vacuum_step_hafnia_less_silica_eV": -0.316, "slab_gap_eV": 2.64, "highest_filled_state_shares": {"O": 0.95, "Si": 0.0, "Hf": 0.05, "Hg": 0.0, "Ta": 0.0}, "lowest_empty_state_shares": {"O": 0.54, "Si": 0.02, "Hf": 0.04, "Hg": 0.4, "Ta": 0.01}, "threshold_shift_V": -1.374, "largest_force_left_eV_per_angstrom": 0.326, "dopants": {"Hg": {"effective_coordination_number": 2.04, "oxygen_bond_angstrom": 2.009, "share_of_its_oxygens_on_Si": 0.64, "share_of_its_oxygens_on_Hf": 0.45}, "Ta": {"effective_coordination_number": 6.46, "oxygen_bond_angstrom": 2.041, "share_of_its_oxygens_on_Si": 0.0, "share_of_its_oxygens_on_Hf": 1.0}}, "Si_O_Si_bridges": 44, "oxygens_on_one_Si": 8, "O_O_bonds": 0}, "structure_from_the_learned_potentials": {"cell_angstrom": [10.5, 10.5, 29.0], "elements": "O O O O O O O O O Si O O Si Si O Si Si Si O O O O O O O Si O O O O O Si O O O O O O O O O O Si Si Si O Si O O O Si O O O Si Si O O Si Si Si O Si O Si Si O O Si O Si Si O Hf O O O O O O O Hf Hf O O O Hf Hf O Hf O O O Hf Hf O Hf O O O Hf O O O O O O Hf O O O O Hf O O Hf O Hf Hf O O O O Hf O Hf O O O O O Hf O Hf Hf O Hf Hf O Hf O Hf O O O O Hg Ta O O O O O O Hg Hg Ta O O O Hg Hg Hg", "tags": "1001000100101011101011011101100011011110001100100000001011101111101100002221211212211121211222111111121212112122211111221221121112222212212221221111111111111111111", "positions_angstrom": [[1.02, 0.374, 10.299], [7.977, 2.748, 6.887], [0.426, 9.484, 7.469], [1.592, 8.478, 10.946], [2.584, 2.646, 5.76], [4.185, 0.449, 6.221], [9.515, 9.741, 5.283], [1.709, 5.9, 9.947], [2.039, 4.202, 7.786], [7.746, 1.691, 8.083], [9.982, 9.334, 12.155], [6.371, 1.012, 7.626], [2.275, 1.129, 9.523], [0.568, 9.525, 5.843], [7.989, 6.121, 12.425], [5.371, 5.22, 9.725], [1.622, 6.889, 11.246], [9.56, 9.828, 8.257], [6.047, 0.128, 10.299], [1.297, 8.131, 5.346], [8.813, 6.072, 10.082], [3.82, 2.544, 12.75], [8.597, 4.931, 5.646], [7.512, 8.482, 11.433], [7.51, 2.213, 9.593], [6.094, 4.19, 15.205], [0.085, 3.268, 6.258], [6.108, 2.798, 16.037], [6.141, 6.515, 10.359], [8.351, 9.051, 7.502], [9.152, 0.88, 8.087], [5.559, 10.349, 6.879], [5.628, 4.174, 13.652], [0.216, 6.44, 11.953], [2.138, 6.81, 7.521], [2.333, 2.61, 10.143], [9.391, 9.298, 9.753], [6.327, 2.258, 11.956], [3.015, 6.774, 12.107], [9.245, 4.48, 8.23], [2.243, 1.184, 7.912], [7.773, 6.522, 7.597], [9.322, 5.645, 11.573], [4.192, 7.949, 12.192], [9.147, 3.828, 6.721], [1.614, 5.299, 5.463], [5.155, 3.333, 12.324], [8.038, 7.598, 5.26], [1.598, 0.23, 5.51], [6.657, 4.666, 8.856], [1.607, 3.85, 6.268], [4.051, 5.562, 8.779], [10.165, 6.702, 6.626], [6.602, 9.758, 5.739], [6.99, 1.325, 10.84], [1.216, 6.734, 6.186], [1.496, 0.078, 12.893], [5.366, 5.454, 15.992], [4.84, 9.751, 9.675], [2.69, 1.112, 6.343], [6.824, 7.06, 11.729], [3.589, 0.256, 9.841], [8.702, 9.516, 11.202], [4.494, 8.522, 10.673], [0.926, 9.826, 11.563], [8.066, 5.465, 8.777], [4.967, 4.282, 11.0], [8.248, 0.54, 11.47], [8.619, 6.443, 6.224], [5.19, 9.317, 8.111], [2.451, 5.576, 8.534], [8.099, 9.102, 5.89], [5.604, 3.953, 21.923], [4.135, 7.453, 23.31], [2.839, 2.206, 23.685], [4.467, 3.967, 18.07], [5.281, 9.203, 23.736], [9.751, 7.371, 18.028], [4.331, 9.131, 19.685], [8.134, 3.954, 21.733], [6.996, 2.203, 20.072], [6.721, 5.703, 22.214], [1.47, 2.206, 22.21], [4.281, 2.242, 19.85], [10.261, 9.542, 16.372], [4.549, 7.44, 17.949], [1.472, 9.205, 22.208], [0.44, 5.727, 18.391], [0.032, 2.203, 23.737], [3.344, 0.425, 19.625], [9.586, 9.095, 19.966], [2.84, 9.208, 23.683], [2.838, 5.709, 23.684], [4.134, 0.453, 23.313], [8.402, 4.036, 19.609], [1.767, 2.207, 20.112], [3.118, 3.958, 19.637], [10.127, 0.448, 18.491], [1.637, 3.865, 18.183], [6.08, 9.41, 16.384], [8.076, 9.928, 16.028], [2.884, 7.455, 21.725], [1.804, 9.252, 19.981], [5.279, 5.702, 23.735], [7.728, 4.561, 15.297], [8.089, 5.706, 23.689], [9.645, 2.399, 19.713], [5.761, 2.35, 18.356], [0.354, 3.956, 21.923], [4.232, 5.732, 19.852], [0.355, 7.455, 21.922], [0.033, 9.205, 23.736], [9.385, 7.454, 23.316], [9.528, 5.721, 19.886], [6.951, 5.683, 20.086], [5.674, 5.685, 18.415], [8.269, 8.504, 14.699], [0.389, 9.039, 18.358], [4.133, 3.952, 23.313], [8.135, 0.455, 21.731], [6.916, 9.212, 20.078], [8.091, 2.207, 23.69], [8.136, 7.454, 21.731], [8.33, 2.78, 16.448], [0.005, 2.185, 16.494], [6.722, 2.205, 22.215], [1.757, 7.43, 18.108], [8.326, 1.22, 15.228], [6.97, 7.266, 18.104], [2.884, 0.455, 21.727], [5.606, 0.455, 21.923], [9.387, 0.453, 23.314], [0.356, 0.455, 21.919], [1.47, 5.706, 22.209], [3.127, 7.49, 19.585], [5.281, 2.204, 23.74], [6.722, 9.204, 22.213], [8.383, 0.416, 19.571], [5.608, 7.454, 21.922], [9.384, 3.954, 23.317], [8.09, 9.207, 23.688], [8.36, 7.505, 19.593], [2.882, 3.955, 21.729], [0.032, 5.705, 23.738], [9.558, 4.072, 11.815], [5.105, 0.427, 18.282], [0.757, 3.884, 15.684], [5.855, 9.006, 18.188], [1.335, 5.812, 15.923], [2.076, 0.761, 18.068], [7.698, 1.529, 17.82], [3.822, 9.078, 13.257], [7.036, 4.071, 18.097], [7.921, 9.552, 18.023], [0.686, 3.295, 10.982], [3.928, 0.563, 13.004], [0.67, 2.068, 18.469], [1.707, 5.684, 20.039], [5.565, 7.219, 12.729], [9.551, 4.24, 17.757], [0.633, 10.052, 14.661], [8.046, 6.603, 15.112], [3.348, 5.729, 15.902]]}, "structure_after_r2SCAN": {"cell_angstrom": [10.5, 10.5, 29.0], "elements": "O O O O O O O O O Si O O Si Si O Si Si Si O O O O O O O Si O O O O O Si O O O O O O O O O O Si Si Si O Si O O O Si O O O Si Si O O Si Si Si O Si O Si Si O O Si O Si Si O Hf O O O O O O O Hf Hf O O O Hf Hf O Hf O O O Hf Hf O Hf O O O Hf O O O O O O Hf O O O O Hf O O Hf O Hf Hf O O O O Hf O Hf O O O O O Hf O Hf Hf O Hf Hf O Hf O Hf O O O O Hg Ta O O O O O O Hg Hg Ta O O O Hg Hg Hg", "tags": "1001000100101011101011011101100011011110001100100000001011101111101100002221211212211121211222111111121212112122211111221221121112222212212221221111111111111111111", "positions_angstrom": [[0.981, 0.322, 10.139], [7.977, 2.748, 6.887], [0.426, 9.484, 7.469], [1.598, 8.459, 10.883], [2.584, 2.646, 5.76], [4.185, 0.449, 6.221], [9.515, 9.741, 5.283], [1.703, 5.875, 9.943], [2.039, 4.202, 7.786], [7.746, 1.691, 8.083], [10.027, 9.334, 12.111], [6.371, 1.012, 7.626], [2.277, 1.112, 9.511], [0.568, 9.525, 5.843], [7.98, 6.115, 12.387], [5.359, 5.199, 9.713], [1.621, 6.878, 11.235], [9.56, 9.828, 8.257], [6.062, 0.121, 10.286], [1.297, 8.131, 5.346], [8.823, 6.095, 10.056], [3.886, 2.566, 12.828], [8.597, 4.931, 5.646], [7.511, 8.471, 11.406], [7.519, 2.21, 9.592], [6.23, 4.357, 14.968], [0.085, 3.268, 6.258], [6.145, 2.951, 15.741], [6.106, 6.474, 10.399], [8.351, 9.051, 7.502], [9.152, 0.88, 8.087], [5.559, 10.349, 6.879], [5.711, 4.34, 13.431], [0.21, 6.438, 11.932], [2.138, 6.81, 7.521], [2.324, 2.566, 10.186], [9.369, 9.27, 9.737], [6.341, 2.242, 11.94], [3.021, 6.778, 12.08], [9.245, 4.48, 8.23], [2.243, 1.184, 7.912], [7.773, 6.522, 7.597], [9.318, 5.652, 11.545], [4.179, 7.965, 12.175], [9.147, 3.828, 6.721], [1.614, 5.299, 5.463], [5.179, 3.335, 12.265], [8.038, 7.598, 5.26], [1.598, 0.23, 5.51], [6.657, 4.666, 8.856], [1.607, 3.85, 6.268], [4.051, 5.562, 8.779], [10.165, 6.702, 6.626], [6.602, 9.758, 5.739], [7.008, 1.309, 10.834], [1.216, 6.734, 6.186], [1.542, 0.212, 12.67], [5.581, 5.688, 15.698], [4.845, 9.755, 9.674], [2.69, 1.112, 6.343], [6.805, 7.065, 11.738], [3.594, 0.256, 9.846], [8.712, 9.494, 11.2], [4.503, 8.52, 10.656], [0.94, 9.832, 11.448], [8.066, 5.465, 8.777], [4.914, 4.184, 10.896], [8.26, 0.52, 11.467], [8.619, 6.443, 6.224], [5.19, 9.317, 8.111], [2.451, 5.576, 8.534], [8.099, 9.102, 5.89], [5.571, 4.209, 21.554], [4.102, 7.709, 22.941], [2.806, 2.462, 23.316], [4.498, 4.225, 17.685], [5.248, 9.459, 23.366], [9.722, 7.545, 17.691], [4.295, 9.407, 19.276], [8.101, 4.21, 21.364], [6.955, 2.472, 19.707], [6.688, 5.959, 21.844], [1.437, 2.462, 21.841], [4.259, 2.495, 19.453], [10.198, 9.657, 16.049], [4.54, 7.687, 17.578], [1.438, 9.461, 21.839], [0.446, 5.924, 18.146], [-0.001, 2.459, 23.368], [3.291, 0.711, 19.206], [9.545, 9.344, 19.568], [2.807, 9.464, 23.313], [2.805, 5.965, 23.315], [4.101, 0.709, 22.944], [8.359, 4.169, 19.292], [1.702, 2.534, 19.724], [3.142, 4.212, 19.253], [10.141, 0.725, 18.06], [1.707, 4.196, 17.773], [6.037, 9.601, 15.98], [8.029, 10.006, 15.64], [2.851, 7.711, 21.356], [1.779, 9.51, 19.563], [5.246, 5.958, 23.366], [7.889, 4.622, 15.003], [8.056, 5.962, 23.32], [9.6, 2.508, 19.538], [5.773, 2.6, 17.957], [0.321, 4.211, 21.554], [4.212, 5.99, 19.473], [0.322, 7.711, 21.553], [-0.0, 9.461, 23.366], [9.352, 7.71, 22.946], [9.487, 5.891, 19.516], [6.938, 5.948, 19.725], [5.693, 5.933, 18.054], [8.271, 8.548, 14.366], [0.349, 9.256, 18.002], [4.1, 4.208, 22.944], [8.102, 0.71, 21.362], [6.883, 9.433, 19.693], [8.058, 2.462, 23.321], [8.103, 7.709, 21.362], [8.484, 2.835, 16.036], [0.1, 2.399, 15.96], [6.689, 2.461, 21.846], [1.716, 7.602, 17.735], [8.349, 1.282, 14.85], [6.97, 7.515, 17.714], [2.851, 0.711, 21.358], [5.573, 0.711, 21.554], [9.354, 0.709, 22.945], [0.323, 0.71, 21.55], [1.436, 5.962, 21.84], [3.119, 7.745, 19.197], [5.248, 2.46, 23.371], [6.689, 9.46, 21.844], [8.412, 0.66, 19.217], [5.575, 7.71, 21.553], [9.351, 4.21, 22.948], [8.057, 9.463, 23.319], [8.313, 7.714, 19.232], [2.849, 4.211, 21.36], [-0.002, 5.961, 23.369], [9.534, 4.076, 11.778], [5.097, 0.685, 17.867], [0.972, 4.083, 15.256], [5.822, 9.265, 17.82], [1.61, 5.97, 15.003], [2.077, 1.161, 17.678], [7.753, 1.81, 17.505], [3.751, 9.097, 13.214], [7.082, 4.358, 17.74], [7.88, 9.818, 17.637], [0.662, 3.26, 10.988], [3.955, 0.579, 13.041], [0.557, 2.421, 18.145], [1.69, 5.943, 19.707], [5.555, 7.272, 12.74], [9.727, 4.068, 17.608], [0.664, 10.264, 14.447], [8.198, 6.677, 14.944], [3.568, 5.927, 15.348]]}, "run_times": ["melt and quench of 2 cells with the learned potential PET-MAD, 64 runs (163 atoms): 2,090 to 4,747 s each on 4 vCPUs (AMD EPYC, Intel Xeon).", "r²SCAN relaxation, 121 runs (163 atoms): 178 to 1,068 s each on 16 vCPUs (AMD EPYC, Intel Xeon).", "HSE06 single point, 3 runs (163 atoms): 569 to 988 s each on 16 vCPUs (AMD EPYC, Intel Xeon)."]}